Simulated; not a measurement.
{"formula": "NaCa2PuTe4", "space_group": "P2/m", "property": "refractive index and optical absorption", "method": {"name": "r²SCAN+rVV10 by independent particles, moved to HSE06's gap, without excitons, local fields, phonons or spin–orbit coupling", "program": "dft", "known_error": "We have no test on magnets, and in our tests on 54 other crystals with direct gaps over 1.2 eV, it missed the refractive index measured below the gap by 3% on average."}, "notes": ["Spin–orbit coupling, which is left out, splits a partly filled f shell, and may change the gap and this spectrum markedly.", "The onsets share the error of HSE06's gap. We have no test on such magnets, and in our tests on four magnetic dioxides of actinides HSE06 missed the measured gap by 0.3 eV on average.", "The remaining notes are on the crystal's structure and ground state.", "A partly filled 5f shell has several states in r²SCAN, and a calculation can end in one that is up to 0.1 eV per atom above the lowest, with another gap and another ranking of the magnetic orders.", "With moments on an open 5f shell, the gap in r²SCAN+rVV10 was typically one to two thirds of HSE06's in our tests, both without spin–orbit coupling, which may narrow them.", "r²SCAN+rVV10 can choose the wrong magnetic order, or give one to a crystal that really has none."], "caution": "Some of these results are doubtful; see the notes after them.", "structure": {"cell": {"a": 7.727, "b": 4.521, "c": 7.742, "beta": 109.03}, "sites": [["Na", "1a", 0, 0, 0], ["Ca", "1e", 0.5, 0.5, 0], ["Ca", "1g", 0.5, 0, 0.5], ["Pu", "1f", 0, 0.5, 0.5], ["Te", "2m", 0.2474, 0, 0.7473], ["Te", "2n", 0.2518, 0.5, 0.2559]], "relaxed_in": "r²SCAN+rVV10", "starting_structure": "a calculated one from the Alexandria database"}, "values": {"refractive_index_at_long_wavelengths": 2.52, "electronic_permittivity": 6.37, "refractive_index_at_589_nm": 2.72, "refractive_index_at_589_nm_by_polarisation": {"at 52° from a": 2.62, "at 33° from c": 2.77, "along b": 2.77}, "birefringence_at_long_wavelengths": 0.123, "birefringence_at_589_nm": 0.155, "abbe_number": null, "onset_of_direct_absorption_at_1_per_μm_eV": 1.75, "onset_above_band_gap_eV": 0.22, "onset_of_direct_absorption_at_10_per_μm_eV": 3.03, "direct_absorption_at_589_nm_per_μm": 3.6, "efficiency_of_an_ideal_solar_cell_0.5_μm_thick_by_direct_absorption_percent": 25.0}, "ground_state": {"method": "r²SCAN+rVV10", "program": "dft", "energy_above_hull_meV_per_atom": 26, "magnetic_order": "antiferromagnetic"}, "notes_on_the_results": {"notes": ["Every transition is moved up by 0.86 eV, which makes the least direct gap 1.54 eV, as in HSE06. That is also its band gap, to within 0.02 eV.", "The transition across r²SCAN+rVV10's least direct gap is weak: its Kane energy 2|p|²/m is 0.02 eV, as a mean over polarisations. The first transition at that point whose mean Kane energy is 1 eV or more lies 1.73 eV higher.", "The polarisations' onsets lie close together: their spread, from where one reaches 1 per μm to where all do, is 0.08 eV.", "Up to 9 eV, the mean ε₂, smoothed by 0.1 eV, has a peak of 9.3 at 6.1 eV.", "Light of 589 nm lies above the direct gap, so the index there is the real part of a complex one, which we haven't tested and which can change fast with the wavelength. The mean index rises by 0.0792 from 656 to 486 nm, for an Abbe number of 21.7, which doesn't count, since the crystal absorbs at or near those wavelengths.", "Sunlight (AM1.5G) offers 28.0 mA/cm² above the band gap of 1.53 eV, of which a film 500 nm thick on a mirror, with no reflection at its front, absorbs 22.2. With only the radiative loss of a perfect absorber with that gap, a film's efficiency would be 25.0%. That is as uncertain as the absorption near the edge.", "The shift exceeds the gap that it corrects, so the strength of the absorption near the edge is uncertain. Where that absorption is strong, the index is uncertain too, even at long wavelengths. In a magnet one shift for all transitions is crude, and those within an ion's own shell, which colour many such crystals, are missing. With Pu, spin–orbit coupling could lower the edge by anything from almost nothing to about 1.2 eV, and no value from this spectrum is corrected for that. If p, d or f levels of Pu and Te form a band edge, spin–orbit coupling mixes them, which can brighten a weak or forbidden transition, though not one that parity forbids. r²SCAN+rVV10 misplaces the f levels of Pu, so the transitions from or to them are unreliable.", "The remaining notes are on the crystal's structure and ground state.", "The ground state's moments on plutonium are the spins alone, without the orbital moments that spin–orbit coupling brings. The real moments on plutonium, and their order, may be quite different, or they may vanish."]}, "run_times": {"this_property": ["HSE06 single point with band energies (16 atoms, 18 k-points, bands at 6 k-points, spin-polarised): 19 min on 16 vCPUs (Intel Xeon).", "HSE06 single point with band energies (16 atoms, 18 k-points, bands at 6 k-points, spin-polarised): 22 min on 32 vCPUs (Intel Xeon).", "PBEsol+U single point, 2 runs (16 atoms, 6 k-points, spin-polarised): 24 to 49 s each on 4 vCPUs (Intel Xeon).", "PBEsol+U search for the lowest filling of the orbitals (16 atoms, 6 k-points, spin-polarised, light settings): 6.2 min on 4 vCPUs (Intel Xeon).", "r²SCAN+rVV10 single point with independent-particle optics, 2 runs (16 atoms, 80 k-points, spin-polarised): 2.0 min (1 k-point for the optics, 71 empty bands) and 45 min (133 empty bands, k·p interpolation between the k-points) on 16 vCPUs (Intel Xeon).", "Together these used 29 vCPU-hours."]}}